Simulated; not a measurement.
{"formula": "Mg4ZnSe5", "space_group": "R3m", "property": "point defect", "of": {"defect": "Se vacancy", "site": ["Se", "3a", 0, 0, 0.7514]}, "method": {"name": "HSE06 supercell at one k-point, with the atoms held where r²SCAN+rVV10 left them after a search in PBEsol, and corrected for its size", "program": "VASP 6.6.1, with our DFT code for the band gap and the permittivities, and pydefect 0.10.1 for the correction", "known_error": "Seven anion vacancies' levels were 0.5 eV from measured ones on average."}, "notes": ["The remaining notes are on the crystal's structure and ground state.", "The gap in r²SCAN+rVV10 is typically 20 to 30% too narrow, by our tests."], "caution": "Some of these results are doubtful; see the notes after them.", "structure": {"cell": {"a": 4.146, "c": 50.966}, "sites": [["Mg", "3a", 0, 0, 0], ["Mg", "3a", 0, 0, 0.1979], ["Mg", "3a", 0, 0, 0.4011], ["Mg", "3a", 0, 0, 0.5989], ["Zn", "3a", 0, 0, 0.7994], ["Se", "3a", 0, 0, 0.1475], ["Se", "3a", 0, 0, 0.3508], ["Se", "3a", 0, 0, 0.5486], ["Se", "3a", 0, 0, 0.7514], ["Se", "3a", 0, 0, 0.9497]], "relaxed_in": "r²SCAN+rVV10", "starting_structure": "a calculated one from the Alexandria database"}, "values": {"host_band_gap_eV": 3.05, "stable_charges": [2, 0], "transition_levels": [{"charges": "+2/0", "above_valence_band_eV": 1.69, "below_conduction_band_eV": 1.36}]}, "ground_state": {"method": "r²SCAN+rVV10", "program": "our DFT code", "energy_above_hull_meV_per_atom": 30, "magnetic_order": "none"}, "notes_on_the_results": {"notes": ["Charges from +2 to −2 were calculated, in a supercell of 70 atoms whose images lie 11.0 Å apart. There, at one mean-value k-point, away from Γ, VASP relaxed 15 defect structures with PBEsol, and then, with r²SCAN+rVV10, the best at each charge that the defect held. A relaxation stops, often at its first step in the second functional, once it is predicted to gain under 4 meV more in the first or 8 meV in the second, and that gain is counted. One that runs out of steps may have up to 50 meV left. The size correction (after Kumagai and Oba) uses a static permittivity of 7.0 to 7.3 by axis. Of three sites it is on the one that is lowest at a charge of +2, by 0.20 and 0.20 eV in PBEsol. Its other charges were started only there, and on another site its levels may differ. Of the five sites that Se has, only three were calculated.", "VASP then ran HSE06 on four of the defect's structures and on the perfect cell, with the atoms held. Those are the states that were stable in r²SCAN or might become so, and the hybrid hasn't tested any other charge. The valence-band top is the perfect cell's highest level, moved by r²SCAN's step from its k-point to the true top, and the gap of 3.0 eV is HSE06's by our DFT code.", "As the Fermi level rises through the gap, the defect's charge goes from +2 to 0. (+2/0) lies 1.69 eV above the valence-band top and 1.36 eV below the conduction-band bottom. It takes more than one electron at once (negative U), and there the charge +1 lies 0.16 eV higher. No negative state was found to be stable in the gap (though the crossing (0/−1) lies only 0.24 eV inside the conduction band).", "Counting from the valence-band top, the study from r²SCAN+rVV10's energies, in the same gap, has (+2/0) at 1.54 eV.", "At a charge of +2, its nearest Zn (at first 2.45 Å away) moves about 0.6 Å outwards, and its 3 nearest Mg (at first 2.55 Å away) move about 0.6 Å outwards. At a charge of 0, its nearest Zn (at first 2.45 Å away) moves about 0.65 Å inwards, and its 3 nearest Mg (at first 2.55 Å away) move about 0.25 Å inwards.", "HSE06 often makes so wide a gap too narrow, by a few tenths of an eV or, in the widest, by over 2 eV, so levels may lie further from one edge or both than is given, and one just inside the true gap may be missed."]}, "run_times": {"this_property": ["Our DFT code, r²SCAN single point, 2 runs (10 atoms): 6 s (49 k-points) and 10 s (196 k-points) on 4 vCPUs (AMD EPYC 9R45).", "Our DFT code, r²SCAN single point with band energies, 3 runs (10 atoms): from 6 s (49 k-points, bands at 3 k-points) to 13 s (49 k-points, bands at 28 k-points) on 4 vCPUs, summing to 28 s.", "Our DFT code, HSE06 single point (10 atoms, 49 k-points): 31 s on 16 vCPUs (Intel Xeon).", "Our DFT code, r²SCAN DFPT Γ-point phonons, permittivity and Born charges with their ground state (10 atoms, 100 k-points, further k-points of its own for the field's response): 3.6 min on 4 vCPUs (Intel Xeon).", "pydefect, finite-size charge corrections, 19 runs: 1 to 3 s each on 4 vCPUs, summing to 33 s.", "Its runs, timed or not, include those on the perfect crystal, and the semilocal search for the defect's structures."]}}